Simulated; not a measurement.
{"formula": "La3SiN4F", "space_group": "Pnma", "property": "elastic stiffness", "method": {"name": "r²SCAN, from the stresses under strains of about 1% with the atoms relaxed, at 0 K", "program": "dft", "known_error": "In our tests of r²SCAN on semiconductors and insulators without moments, the bulk modulus was typically 6% from the measured one (167 crystals), and the shear modulus 4%, mostly too high (57)."}, "notes": ["The constants are the independent ones, in Voigt's notation, with x along a and y in the plane of a and b.", "The first three moduli are a polycrystal's, as Hill's means of Reuss's and Voigt's bounds, and they give the sound speeds and the Debye temperature. The hydrostatic bulk modulus is a single crystal's, in the limit of zero pressure. The minimum conductivity is Cahill's estimate of what vibrations alone would carry in the same solid fully disordered, at high temperature, and isn't the crystal's.", "An elastically stable crystal can still have unstable vibrations.", "The remaining notes are on the crystal's structure and ground state.", "The gap in r²SCAN is typically 20 to 30% too narrow, by our tests."], "structure": {"cell": {"a": 9.936, "b": 7.739, "c": 6.9}, "sites": [["La", "4c", 0.0335, 0.25, 0.0861], ["La", "8d", 0.1624, 0.0253, 0.5995], ["Si", "4c", 0.3935, 0.25, 0.809], ["N", "4c", 0.2232, 0.25, 0.8731], ["N", "4c", 0.4925, 0.25, 0.0199], ["N", "8d", 0.0777, 0.5568, 0.1906], ["F", "4c", 0.2736, 0.25, 0.3378]], "relaxed_in": "r²SCAN", "starting_structure": "a calculated one from the Materials Project"}, "values": {"bulk_modulus_GPa": 136, "shear_modulus_GPa": 65.4, "young_modulus_GPa": 169, "poisson_ratio": 0.29, "elastically_stable": true, "elastic_constants_GPa": {"C11": 233, "C12": 102, "C13": 81.1, "C22": 253, "C23": 113, "C33": 174, "C44": 82.2, "C55": 70.6, "C66": 60.3}, "density_g_per_cm3": 6.51, "hydrostatic_bulk_modulus_GPa": 134, "bulk_modulus_bounds_GPa": [134, 139], "shear_modulus_bounds_GPa": [64.0, 66.9], "universal_anisotropy_index": 0.26, "bulk_over_shear_modulus": 2.08, "young_moduli_along_x_y_z_GPa": [182, 167, 116], "linear_compressibilities_along_x_y_z_per_TPa": [2.41, 1.27, 3.8], "longitudinal_sound_speed_km_per_s": 5.86, "transverse_sound_speed_km_per_s": 3.17, "mean_sound_speed_km_per_s": 3.54, "debye_temperature_K": 430, "minimum_lattice_thermal_conductivity_W_per_m_K": 1.1}, "ground_state": {"method": "r²SCAN", "program": "dft", "energy_above_hull_meV_per_atom": 0, "magnetic_order": "none"}, "run_times": {"this_property": ["r²SCAN relaxation in a fixed cell for the elastic constants, 5 runs (36 atoms, 36 k-points): from 24 s (3 steps) to 54 s (5 steps) on 16 vCPUs, summing to 2.8 min.", "r²SCAN relaxation in a fixed cell for the elastic constants (36 atoms, 36 k-points, 5 steps): 4.7 min on 4 vCPUs (AMD EPYC 7R32).", "r²SCAN relaxation in a fixed cell for the elastic constants (36 atoms, 36 k-points, 5 steps): 5 s on one H100 GPU.", "Together these used 64 vCPU-minutes and 5 s of an H100."]}}